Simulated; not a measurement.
{"formula": "NaBS2O8", "space_group": "P2/c", "property": "a calculation that gave no result", "of": {"calculation": "the study of a defect", "settings": {"put": "V", "on": "Na", "light": true}}, "method": {"name": "the study of a defect, for the crystal as relaxed in r²SCAN", "program": "VASP 6.6.1"}, "notes": ["The remaining notes are on the crystal's structure and ground state.", "The gap in r²SCAN is typically 20 to 30% too narrow, by our tests."], "structure": {"cell": {"a": 5.513, "b": 7.535, "c": 7.77, "beta": 108.78}, "sites": [["Na", "2e", 0, 0.066, 0.25], ["B", "2f", 0.5, 0.5457, 0.25], ["S", "4g", 0.3685, 0.2746, 0.0051], ["O", "4g", 0.1628, 0.1535, 0.9927], ["O", "4g", 0.3224, 0.4422, 0.1038], ["O", "4g", 0.3257, 0.3406, 0.8111], ["O", "4g", 0.3747, 0.2121, 0.4131]], "relaxed_in": "r²SCAN", "starting_structure": "a calculated one from the Materials Project"}, "ground_state": {"method": "r²SCAN", "program": "our DFT code", "energy_above_hull_meV_per_atom": 0, "magnetic_order": "none"}, "notes_on_the_results": {"notes": ["Its levels aren't settled, since at a charge of +4 a run didn't finish or didn't settle, and at a charge of +2 the whole cell rearranged. Started from the same rearrangement, the perfect supercell gains nothing that matters in PBEsol, so the rearrangement is the defect's own, and reaches too far for this cell."]}, "run_times": {"this_calculation": ["Our DFT code, r²SCAN single point (24 atoms, 36 k-points): 21 s on 4 vCPUs (Intel Xeon).", "Our DFT code, HSE06 single point (24 atoms, 20 k-points): 26 s on 16 vCPUs (AMD EPYC).", "Our DFT code, r²SCAN single point with band energies (24 atoms, 72 k-points, bands at 4 k-points): 4 s on 16 vCPUs (AMD EPYC).", "Our DFT code, r²SCAN DFPT Γ-point phonons, permittivity and Born charges with their ground state (24 atoms, 36 k-points, further k-points of its own for the field's response): 44 s on 16 vCPUs (AMD EPYC).", "pydefect, finite-size charge corrections: 2 s on 4 vCPUs (Intel Xeon)."]}}